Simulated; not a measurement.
{"formula": "NaSr2PuTe4", "space_group": "P2/m", "property": "electric field gradients and quadrupole couplings", "method": {"name": "r²SCAN+rVV10", "program": "dft", "known_error": "In our tests on 74 crystals, none a known magnet or with a U, 83 quadrupole couplings lay typically 10% from the measured ones, but small ones can be far off, and in four salts with nearly degenerate d orbitals Fe's Mössbauer splittings were mostly 1.6 to 3 times too large."}, "notes": ["The gradients are for atoms at rest. Vzz is the tensor's principal value of largest size. A coupling is the size of eQVzz/h, for the isotope's tabulated quadrupole moment Q (Stone, IAEA, INDC(NDS)-0833, 2021). A site's number counts its element's sites in the structure's order.", "Spin–orbit coupling is left out, which can move the gradients at and beside Pu and Te. In our tests it moved some heavy elements' by next to nothing, and Bi's in Bi₂Se₃ by over half.", "The gradients are those of the magnetic state, whose order, uneven filling of the orbitals or slight distortion can give a site a gradient or an asymmetry that the structure's symmetry forbids. Where it makes a site's atoms differ, the largest is given. An NQR line leaves out the hyperfine field of that order, which would split it.", "The remaining notes are on the crystal's structure and ground state.", "A partly filled 5f shell has several states in r²SCAN, and a calculation can end in one that is up to 0.1 eV per atom above the lowest, with another gap and another ranking of the magnetic orders.", "With moments on an open 5f shell, the gap in r²SCAN+rVV10 was typically one to two thirds of HSE06's in our tests, both without spin–orbit coupling, which may narrow them.", "r²SCAN+rVV10 can choose the wrong magnetic order, or give one to a crystal that really has none."], "caution": "The crystal's structure or ground state is in some doubt; see the notes after the results.", "structure": {"cell": {"a": 7.915, "b": 4.641, "c": 7.957, "beta": 109.08}, "sites": [["Na", "1a", 0, 0, 0], ["Sr", "1e", 0.5, 0.5, 0], ["Sr", "1g", 0.5, 0, 0.5], ["Pu", "1f", 0, 0.5, 0.5], ["Te", "2m", 0.2342, 0, 0.7413], ["Te", "2n", 0.2389, 0.5, 0.2536]], "relaxed_in": "r²SCAN+rVV10", "starting_structure": "a calculated one from the Alexandria database"}, "values": {"sites": {"Na": {"Vzz_1e21_V_per_m2": 0.117, "asymmetry": 0.18, "Vzz_axis": "at 21° to its shortest bond (to Te)", "isotope": "23Na", "quadrupole_coupling_size_MHz": 0.294, "highest_NQR_line_MHz": 0.148}, "Sr1": {"Vzz_1e21_V_per_m2": -1.47, "asymmetry": 0.45, "isotope": "87Sr", "quadrupole_coupling_size_MHz": 10.8, "highest_NQR_line_MHz": 1.78}, "Sr2": {"Vzz_1e21_V_per_m2": 1.23, "asymmetry": 0.14, "isotope": "87Sr", "quadrupole_coupling_size_MHz": 9.05, "highest_NQR_line_MHz": 1.51}, "Pu": {"Vzz_1e21_V_per_m2": null}, "Te1": {"Vzz_1e21_V_per_m2": -7.06, "asymmetry": 0.34}, "Te2": {"Vzz_1e21_V_per_m2": 7.2, "asymmetry": 0.14}}}, "ground_state": {"method": "r²SCAN+rVV10", "program": "dft", "energy_above_hull_meV_per_atom": 34, "magnetic_order": "antiferromagnetic"}, "notes_on_the_results": {"notes": ["In 10²¹ V/m², Vzz comes out as −17.5 (asymmetry 0.53) at Pu. That isn't given as a value, since the f shell may be partly filled, and this calculation can't be relied on for which of its orbitals are filled.", "The remaining notes are on the crystal's structure and ground state.", "The ground state's moments on plutonium are the spins alone, without the orbital moments that spin–orbit coupling brings. The real moments on plutonium, and their order, may be quite different, or they may vanish."]}, "run_times": {"this_property": ["r²SCAN+rVV10 single point with electric field gradients (16 atoms, 64 k-points, spin-polarised): 29 s on 16 vCPUs (AMD EPYC)."]}}